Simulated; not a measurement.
{"material": "amorphous SiO₂/largely crystalline HfO₂ with an oxide layer of 75% Zr and 25% Pb", "family": "dipole layers between amorphous silica and largely crystalline hafnia", "design": {"dopant": "Zr", "codopant": "Pb", "share": 25}, "added_cations_1e14_per_cm2": {"Pb": 1.81, "Zr": 5.44}, "method": "Learned potentials made this structure. NEP89 quenched the two films, and PET-MAD relaxed them, and then, with every mass set to 25 u, melted the middle of the stack at 5000 K, held it at 3200 K for 4.5 ps, cooled it to 1400 K in 9 ps and then to 100 K, and relaxed it. r²SCAN at 500 eV (PAW, Γ point, dipole correction) then relaxed it for up to 12 steps, towards 0.12 eV/Å. Atoms tagged 0 stayed where the potentials put them, and those tagged 2 moved as one body. The undoped stacks' and crystalline oxides' values were calculated beforehand in the DFT code, with the same PAW files. A threshold shift is the vacuum step of a blank, which is the same stack with a layer of HfO₂, less this stack's.", "check_against_measurements": "This method missed its check: for six elements, differences between mean shifts were 0.32 V off, where 0.25 was allowed and predicting no change gives 0.44. That supports a large change's direction, and not its size. The other quantities are unchecked. No measured shift was compared for Pb. No measured shift was compared for Zr.", "limits": "There is no silicon channel, gate metal or fixed charge, and the layer was put at the interface by hand. The potentials have no explicit long-range electrostatics. PET-MAD's energies favour large dipoles more than r²SCAN's do, so it probably exaggerates differences between layers. The slab's free faces can set its gap. The melt's height is fixed by an assumed volume for each oxide, which the added thickness mostly repeats.", "note": "This is one small glass. Its step scatters from glass to glass by 0.6 to 1.2 V, depending on the layer, so only the mean of many is a prediction. A state's shares are as the DFT code divides it among the atoms, and another division would give other shares.", "zero_of_the_shifts": "The blank only adds HfO₂ to HfO₂, which should shift nothing, yet its vacuum step lies 0.26 ± 0.05 V from that of the stack with no layer, for an unknown cause. So the zero of these shifts is unsure by about that much, and those from the blank were mostly more negative than the measured ones. This layer's mean shift is negative from the blank and positive from the stack with no layer, so the calculation doesn't show which way it moves a threshold.", "threshold_shift_of_all_cells_V": {"mean": -0.246, "standard_error": 0.059, "cells": 128, "mean_from_the_stack_with_no_layer": 0.019}, "r2SCAN": {"vacuum_step_hafnia_less_silica_eV": -2.228, "slab_gap_eV": 3.419, "highest_filled_state_shares": {"O": 0.94, "Si": 0.0, "Hf": 0.03, "Zr": 0.02, "Pb": 0.0}, "lowest_empty_state_shares": {"O": 0.39, "Si": 0.0, "Hf": 0.6, "Zr": 0.0, "Pb": 0.0}, "threshold_shift_V": 0.605, "largest_force_left_eV_per_angstrom": 0.097, "dopants": {"Pb": {"effective_coordination_number": 3.57, "oxygen_bond_angstrom": 2.39, "share_of_its_oxygens_on_Si": 0.0, "share_of_its_oxygens_on_Hf": 0.8}, "Zr": {"effective_coordination_number": 5.24, "oxygen_bond_angstrom": 2.075, "share_of_its_oxygens_on_Si": 0.32, "share_of_its_oxygens_on_Hf": 0.45}}, "Si_O_Si_bridges": 45, "oxygens_on_one_Si": 6, "O_O_bonds": 0}, "structure_from_the_learned_potentials": {"cell_angstrom": [10.5, 10.5, 29.0], "elements": "O Si O Si O O O Si Si Si Si O O O O O O O Si O O O O O O O O Si Si O O O Si Si Si Si O O O O O Si O Si Si O O Si O O O Si Si Si O O Si O O O O O O O O O O Si Si O O Si O O O O Hf O Hf O Hf O O O O O O O Hf O O O O Hf O Hf Hf Hf Hf Hf O O O O O O O O Hf Hf O O O O O O O O Hf Hf O O Hf O Hf O O Hf O Hf O Hf O O Hf O Hf O Hf Hf O Hf O O O Zr O O O Zr O O O O Pb O O Zr O Zr Zr O O Zr Pb O", "tags": "1110001101110111100011001101110100101100111100011110000000010000010000011221121111111212211212212211222212111121112221121222222221121121221211221111111111111111111111", "positions_angstrom": [[0.177, 1.831, 15.19], [4.774, 0.534, 12.668], [6.217, 2.588, 9.377], [8.991, 2.382, 6.222], [5.299, 9.043, 7.122], [9.316, 6.219, 5.136], [3.708, 9.876, 12.239], [9.052, 1.293, 11.611], [4.609, 7.704, 7.705], [1.911, 5.015, 11.194], [5.271, 2.34, 10.661], [1.968, 0.333, 10.444], [9.418, 9.768, 7.484], [10.268, 2.308, 11.956], [7.064, 5.289, 9.538], [5.552, 6.284, 11.409], [4.346, 5.182, 9.367], [3.86, 3.095, 8.01], [1.38, 1.75, 6.581], [6.755, 5.609, 5.129], [2.458, 3.983, 12.315], [4.519, 7.722, 9.34], [10.026, 8.776, 5.136], [5.055, 3.831, 5.87], [5.726, 3.754, 11.536], [8.475, 1.464, 10.077], [8.08, 2.36, 7.576], [4.307, 6.475, 10.357], [9.498, 5.946, 11.356], [9.414, 7.513, 11.762], [10.437, 7.407, 7.334], [7.964, 1.6, 12.777], [5.292, 5.45, 5.803], [2.692, 6.386, 6.154], [2.815, 1.117, 9.318], [8.342, 5.941, 8.762], [5.921, 3.261, 14.699], [9.592, 5.697, 9.739], [0.071, 2.704, 6.495], [8.96, 0.892, 5.518], [1.946, 4.373, 9.678], [2.137, 10.218, 11.959], [2.881, 6.357, 11.133], [10.215, 8.856, 11.305], [9.948, 10.167, 5.986], [8.339, 5.241, 7.321], [8.464, 3.611, 5.303], [7.419, 1.631, 8.859], [9.44, 10.206, 11.714], [1.2, 8.886, 11.948], [5.698, 0.925, 11.345], [4.161, 2.634, 6.488], [5.199, 0.071, 7.637], [8.218, 5.172, 5.702], [0.951, 0.298, 5.983], [2.693, 2.35, 5.816], [10.4, 7.28, 5.703], [2.547, 5.174, 7.247], [3.906, 0.121, 8.615], [10.364, 8.742, 9.687], [8.208, 7.57, 8.603], [5.4, 6.366, 7.17], [3.919, 6.022, 5.119], [6.625, 0.3, 8.344], [1.715, 1.569, 8.145], [3.7, 2.202, 10.232], [4.995, 1.237, 6.51], [9.597, 8.398, 8.334], [3.162, 4.442, 8.574], [3.12, 7.67, 7.048], [1.366, 6.71, 5.302], [6.658, 5.11, 11.089], [0.435, 4.256, 14.627], [1.831, 9.714, 23.876], [1.832, 6.216, 23.881], [6.224, 5.917, 16.408], [4.597, 4.446, 19.476], [1.83, 2.713, 23.877], [7.95, 6.333, 17.499], [0.287, 6.061, 20.284], [3.436, 1.094, 20.004], [10.346, 9.755, 20.183], [2.69, 9.796, 20.252], [6.225, 1.952, 17.215], [8.214, 10.338, 15.266], [4.236, 4.466, 21.867], [8.47, 4.926, 16.141], [9.486, 4.472, 21.866], [2.982, 7.964, 23.452], [6.144, 9.816, 20.245], [1.53, 4.292, 17.161], [9.49, 7.964, 21.868], [3.851, 5.713, 14.29], [2.979, 0.964, 23.449], [6.757, 0.966, 22.064], [0.988, 7.894, 16.715], [0.396, 9.714, 22.347], [5.647, 6.216, 22.351], [9.98, 7.813, 19.623], [6.282, 7.958, 19.54], [9.483, 0.97, 21.864], [1.511, 4.466, 22.062], [9.522, 9.718, 23.815], [9.52, 2.718, 23.817], [4.463, 8.046, 18.7], [9.524, 6.216, 23.823], [0.708, 9.768, 16.363], [8.171, 6.705, 19.658], [2.996, 7.855, 19.894], [8.602, 4.345, 19.891], [6.761, 4.467, 22.061], [2.772, 2.971, 19.453], [0.15, 2.942, 20.259], [2.896, 5.643, 19.608], [4.232, 0.965, 21.867], [7.083, 6.215, 23.88], [4.273, 9.717, 23.825], [2.784, 6.909, 16.633], [6.493, 1.137, 18.94], [8.228, 0.966, 23.449], [10.412, 1.846, 17.861], [4.273, 6.213, 23.82], [8.232, 7.965, 23.451], [1.516, 7.965, 22.061], [2.979, 4.463, 23.451], [7.08, 2.718, 23.878], [6.763, 7.964, 22.063], [5.643, 2.717, 22.351], [7.082, 9.714, 23.878], [9.661, 1.14, 19.591], [4.614, 4.04, 17.54], [5.644, 9.714, 22.352], [8.323, 0.264, 18.368], [6.931, 8.06, 17.727], [0.394, 2.716, 22.348], [2.856, 3.346, 14.834], [8.23, 4.466, 23.45], [1.508, 0.965, 22.06], [1.297, 4.418, 19.184], [0.396, 6.217, 22.351], [5.344, 2.595, 20.189], [6.609, 3.847, 16.519], [4.238, 7.971, 21.87], [4.27, 2.715, 23.819], [0.439, 5.37, 11.795], [2.138, 5.409, 15.335], [4.115, 1.982, 12.92], [9.649, 7.538, 17.616], [4.531, 0.594, 18.565], [10.036, 3.61, 16.294], [8.03, 2.406, 19.85], [8.086, 5.249, 11.89], [1.673, 0.719, 13.118], [7.07, 4.614, 18.569], [3.298, 2.3, 16.818], [5.521, 6.155, 20.269], [9.782, 4.602, 18.363], [9.68, 0.502, 16.384], [1.356, 7.904, 18.792], [1.083, 2.581, 13.466], [7.173, 1.314, 14.53], [5.624, 0.134, 13.966], [8.308, 2.47, 15.953], [4.322, 3.887, 13.547], [4.899, 7.635, 16.033], [0.679, 6.773, 15.175]]}, "structure_after_r2SCAN": {"cell_angstrom": [10.5, 10.5, 29.0], "elements": "O Si O Si O O O Si Si Si Si O O O O O O O Si O O O O O O O O Si Si O O O Si Si Si Si O O O O O Si O Si Si O O Si O O O Si Si Si O O Si O O O O O O O O O O Si Si O O Si O O O O Hf O Hf O Hf O O O O O O O Hf O O O O Hf O Hf Hf Hf Hf Hf O O O O O O O O Hf Hf O O O O O O O O Hf Hf O O Hf O Hf O O Hf O Hf O Hf O O Hf O Hf O Hf Hf O Hf O O O Zr O O O Zr O O O O Pb O O Zr O Zr Zr O O Zr Pb O", "tags": "1110001101110111100011001101110100101100111100011110000000010000010000011221121111111212211212212211222212111121112221121222222221121121221211221111111111111111111111", "positions_angstrom": [[0.214, 1.684, 15.071], [4.824, 0.422, 12.553], [6.251, 2.588, 9.374], [8.991, 2.382, 6.222], [5.299, 9.043, 7.122], [9.316, 6.219, 5.136], [3.761, 9.768, 12.113], [9.098, 1.221, 11.563], [4.609, 7.704, 7.705], [1.932, 4.977, 11.193], [5.284, 2.295, 10.631], [1.968, 0.305, 10.428], [9.418, 9.768, 7.484], [10.344, 2.203, 11.9], [7.058, 5.295, 9.53], [5.558, 6.252, 11.408], [4.35, 5.17, 9.369], [3.86, 3.095, 8.01], [1.38, 1.75, 6.581], [6.755, 5.609, 5.129], [2.51, 3.938, 12.294], [4.524, 7.71, 9.344], [10.026, 8.776, 5.136], [5.055, 3.831, 5.87], [5.737, 3.714, 11.519], [8.515, 1.404, 10.039], [8.08, 2.36, 7.576], [4.312, 6.46, 10.358], [9.513, 5.887, 11.348], [9.439, 7.451, 11.763], [10.437, 7.407, 7.334], [7.998, 1.553, 12.71], [5.292, 5.45, 5.803], [2.692, 6.386, 6.154], [2.81, 1.106, 9.308], [8.342, 5.941, 8.762], [5.984, 3.088, 14.6], [9.594, 5.67, 9.73], [0.071, 2.704, 6.495], [8.96, 0.892, 5.518], [1.952, 4.347, 9.676], [2.181, 10.124, 11.905], [2.886, 6.33, 11.134], [10.242, 8.788, 11.294], [9.948, 10.167, 5.986], [8.339, 5.241, 7.321], [8.464, 3.611, 5.303], [7.437, 1.614, 8.85], [9.469, 10.135, 11.704], [1.24, 8.799, 11.905], [5.74, 0.853, 11.244], [4.161, 2.634, 6.488], [5.199, 0.071, 7.637], [8.218, 5.172, 5.702], [0.951, 0.298, 5.983], [2.693, 2.35, 5.816], [10.4, 7.28, 5.703], [2.547, 5.174, 7.247], [3.906, 0.121, 8.615], [10.382, 8.699, 9.68], [8.208, 7.57, 8.603], [5.4, 6.366, 7.17], [3.919, 6.022, 5.119], [6.625, 0.3, 8.344], [1.715, 1.569, 8.145], [3.71, 2.182, 10.212], [4.995, 1.237, 6.51], [9.597, 8.398, 8.334], [3.162, 4.442, 8.574], [3.12, 7.67, 7.048], [1.366, 6.71, 5.302], [6.664, 5.082, 11.074], [0.518, 4.107, 14.55], [1.895, 9.52, 23.724], [1.896, 6.022, 23.729], [6.318, 5.715, 16.241], [4.65, 4.26, 19.34], [1.894, 2.519, 23.725], [8.034, 6.156, 17.336], [0.342, 5.869, 20.135], [3.455, 0.894, 19.872], [10.386, 9.567, 20.032], [2.731, 9.598, 20.148], [6.203, 1.736, 17.05], [8.289, 10.166, 15.109], [4.3, 4.272, 21.715], [8.552, 4.724, 16.001], [9.55, 4.277, 21.714], [3.046, 7.77, 23.3], [6.262, 9.62, 20.091], [1.592, 4.126, 17.051], [9.554, 7.769, 21.716], [3.968, 5.578, 14.256], [3.043, 0.77, 23.297], [6.821, 0.772, 21.912], [1.066, 7.757, 16.573], [0.46, 9.52, 22.195], [5.711, 6.021, 22.199], [10.045, 7.628, 19.466], [6.334, 7.769, 19.364], [9.547, 0.776, 21.712], [1.575, 4.272, 21.91], [9.586, 9.524, 23.663], [9.584, 2.524, 23.665], [4.513, 7.883, 18.578], [9.588, 6.021, 23.671], [0.794, 9.63, 16.233], [8.238, 6.509, 19.49], [3.057, 7.655, 19.76], [8.653, 4.162, 19.749], [6.825, 4.273, 21.909], [2.839, 2.798, 19.322], [0.212, 2.745, 20.122], [2.954, 5.458, 19.475], [4.296, 0.771, 21.715], [7.147, 6.021, 23.728], [4.337, 9.522, 23.673], [2.854, 6.749, 16.529], [6.545, 0.947, 18.787], [8.292, 0.772, 23.297], [10.503, 1.655, 17.741], [4.337, 6.019, 23.668], [8.296, 7.771, 23.299], [1.58, 7.771, 21.909], [3.043, 4.269, 23.299], [7.144, 2.523, 23.726], [6.827, 7.77, 21.911], [5.707, 2.523, 22.199], [7.146, 9.52, 23.726], [9.711, 0.956, 19.44], [4.682, 3.874, 17.404], [5.708, 9.52, 22.2], [8.382, 0.095, 18.2], [7.001, 7.87, 17.57], [0.458, 2.522, 22.196], [2.946, 3.198, 14.759], [8.294, 4.272, 23.298], [1.572, 0.771, 21.908], [1.36, 4.229, 19.056], [0.46, 6.022, 22.199], [5.417, 2.41, 20.038], [6.694, 3.668, 16.408], [4.302, 7.777, 21.718], [4.334, 2.521, 23.667], [0.447, 5.292, 11.781], [2.206, 5.25, 15.26], [4.157, 1.871, 12.81], [9.733, 7.35, 17.456], [4.586, 0.373, 18.483], [10.115, 3.418, 16.193], [8.084, 2.217, 19.703], [8.094, 5.192, 11.876], [1.766, 0.585, 13.111], [7.142, 4.42, 18.416], [3.46, 2.074, 16.679], [5.587, 5.958, 20.12], [9.837, 4.4, 18.232], [9.732, 0.33, 16.256], [1.418, 7.733, 18.658], [1.167, 2.455, 13.39], [7.218, 1.149, 14.446], [5.668, 0.002, 13.849], [8.357, 2.26, 15.916], [4.413, 3.76, 13.473], [4.958, 7.366, 15.735], [0.775, 6.631, 15.036]]}, "run_times": ["melt and quench of 2 cells with the learned potential PET-MAD, 64 runs (166 atoms): 2,293 to 5,320 s each on 4 vCPUs (AMD EPYC, Intel Xeon).", "r²SCAN relaxation, 128 runs (166 atoms): 128 to 1,080 s each on 16 vCPUs (AMD EPYC, Intel Xeon).", "HSE06 single point, 4 runs (166 atoms): 468 to 737 s each on 16 vCPUs (AMD EPYC, Intel Xeon)."]}